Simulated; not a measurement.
{"formula": "Hg2Mo2TeO9", "space_group": "P2_1/c", "property": "refractive index and optical absorption", "method": {"name": "r²SCAN by independent particles, moved to HSE06's gap, without excitons, local fields, phonons or spin–orbit coupling", "program": "dft", "known_error": "In our tests on 54 crystals with direct gaps over 1.2 eV, it missed the refractive index measured below the gap by 3% on average, while Abbe numbers were about a quarter too high, and absorption near the edge was often only half the measured."}, "notes": ["If p, d or f levels of Hg and Te form a band edge, spin–orbit coupling mixes them, which can brighten a weak or forbidden transition, though not one that parity forbids, and can shrink the spread between polarisations.", "The onsets share the error of HSE06's gap. In our tests on 25 oxides of early transition metals to which it gave 2 to 4 eV, HSE06 missed the measured gap, mostly an edge of absorption, by 0.4 eV on average, and was usually too wide.", "Coordinates of k are in the reciprocal axes of the conventional cell.", "The remaining notes are on the crystal's structure and ground state.", "The gap in r²SCAN is typically 20 to 30% too narrow, by our tests."], "values": {"refractive_index_at_long_wavelengths": 2.33, "electronic_permittivity": 5.45, "refractive_index_at_589_nm": 2.47, "refractive_index_at_589_nm_by_polarisation": {"along b": 2.41, "at 41° from c": 2.41, "at 38° from a": 2.6}, "birefringence_at_long_wavelengths": 0.142, "birefringence_at_589_nm": 0.19, "abbe_number": 12, "onset_of_direct_absorption_at_1_per_μm_eV": 3.04, "onset_above_band_gap_eV": 0.11, "onset_of_direct_absorption_at_10_per_μm_eV": 3.29, "direct_absorption_at_589_nm_per_μm": 0, "efficiency_of_an_ideal_solar_cell_0.5_μm_thick_by_direct_absorption_percent": 4.1}, "structure": {"cell": {"a": 9.625, "b": 7.745, "c": 11.361, "beta": 93.01}, "sites": [["Hg", "4e", 0.0457, 0.1502, 0.0749], ["Hg", "4e", 0.155, 0.5281, 0.3118], ["Mo", "4e", 0.2518, 0.0509, 0.3756], ["Mo", "4e", 0.3361, 0.7378, 0.5948], ["Te", "4e", 0.4264, 0.2124, 0.6959], ["O", "4e", 0.1079, 0.5738, 0.848], ["O", "4e", 0.1608, 0.7345, 0.1125], ["O", "4e", 0.1965, 0.2006, 0.4802], ["O", "4e", 0.2338, 0.1843, 0.234], ["O", "4e", 0.3458, 0.5051, 0.2217], ["O", "4e", 0.3435, 0.563, 0.5039], ["O", "4e", 0.3672, 0.5848, 0.979], ["O", "4e", 0.3771, 0.6236, 0.7489], ["O", "4e", 0.4507, 0.2077, 0.3558]], "relaxed_in": "r²SCAN", "starting_structure": "a calculated one from the Materials Cloud three-dimensional crystals database, as copied in the data set Massive Atomic Diversity"}, "ground_state": {"method": "r²SCAN", "program": "dft", "energy_above_hull_meV_per_atom": 3, "magnetic_order": "none"}, "notes_on_the_results": {"notes": ["Every transition is moved up by 0.66 eV, which makes the least direct gap 2.99 eV, as in HSE06. The band gap in HSE06 is 2.93 eV, and without phonons nothing is absorbed between the two.", "The transition across r²SCAN's least direct gap, at the zone-boundary point k = (0.5, 0, 0), is forbidden or nearly so: its Kane energy 2|p|²/m is under 0.01 eV. The first transition at that point whose mean Kane energy is 1 eV or more lies 1.12 eV higher.", "Some polarisation reaches 1 per μm at 3.00 eV, and at 3.14 eV all of them do, a spread of 0.14 eV. The first polarisation lies at 28° from a and the last along b, 90° apart.", "Up to 10 eV, the mean ε₂, smoothed by 0.1 eV, has peaks of 6.5 at 5.5 eV and 5.4 at 7.6 eV.", "Sunlight (AM1.5G) offers 2.3 mA/cm² above the band gap of 2.93 eV, of which a film 500 nm thick on a mirror, with no reflection at its front, absorbs 1.7 by direct transitions. With only the radiative loss of a perfect absorber with that gap, a film's efficiency would be 4.1%."]}, "run_times": {"this_property": ["HSE06 single point with band energies (56 atoms, 12 k-points, bands at 7 k-points): 3.4 min on 32 vCPUs (Intel Xeon).", "r²SCAN single point with independent-particle optics (56 atoms, 24 k-points, 12-point k-mesh for the optics, 492 bands, k·p interpolation between the k-points): 3.0 min on 16 vCPUs (Intel Xeon).", "r²SCAN single point with independent-particle optics (56 atoms, 24 k-points, 1 k-point for the optics, 121 empty bands): 71 s on 16 vCPUs (Intel Xeon).", "Together these used 2.9 vCPU-hours."]}}